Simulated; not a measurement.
{"series": "Core levels after adsorption of HCOOH on the metals, nitrides and oxides that meet in selective deposition", "what_changes": "the surface", "about": "These values are gathered from the members' own records, and the series may have further members that aren't given here. A pair of members is compared in the methods that have both. The methods disagree on it if two put it in opposite orders, each by more than any stated margin, and it's otherwise too close to tell if one is within that margin. Signs are counted likewise. A percentage is null where the mean size is within the margin. Agreement between methods doesn't show that they're right.", "quantities": [{"quantity": "O 1s binding energy from the Fermi level, in eV", "methods_and_checks": ["Plane-wave PAW DFT in VASP 6.6.1, as the difference of total energies with and without a core hole, corrected on a surface for the hole's periodic images. Each functional takes the same structure, which r²SCAN+rVV10 in our DFT code relaxed, mostly from a learned potential's proposal. Each element's binding energies are tied to one measured line, so the functionals' agreement on their size shows little, and it's their changes between members that test them. The runs have a frozen core, and on our test molecules r²SCAN's 2p shifts of Al, Si, P and S were on average 6 to 7% larger than all-electron PySCF's, by up to 0.6 eV, and some metals' were off by as large a share or more. A small shift whose initial- and final-state parts nearly cancel can be off by a larger one. A member with unlike atoms of an element gives the sort that its note names. Unless the quantity names an element, that atom can be of another element from one member to the next, as the one that binds comes first. Outside metals each face has its own zero, its vacuum level, so a change of binding energy between faces includes that of their potentials, and spectra wouldn't show it as it stands. Members can differ in their site and coverage, and their own records have the known errors."], "members": [{"member": "bare Cu(111)", "note": "1s of O in HCOOH, bonded to C, and to Cu of the surface", "r²SCAN": 532.27, "RPBE": 532.15, "PBEsol": 532.23}, {"member": "bare Co(0001)", "note": "1s of O in HCOOH, bonded to C, and to Co of the surface", "r²SCAN": 532.05, "RPBE": 532.09, "PBEsol": 532.23}, {"member": "bare Ru(0001)", "note": "1s of O in HCOOH, bonded to C, and to Ru of the surface", "r²SCAN": 532.37, "RPBE": 532.25, "PBEsol": 532.34}, {"member": "Ru(0001), with a quarter layer of O in hcp hollows (2×2)", "note": "1s of O in HCOOH, bonded to C, and to Ru of the surface", "r²SCAN": 532.23, "RPBE": 532.12, "PBEsol": 532.23}, {"member": "bare Mo(110)", "note": "1s of O in HCOOH, bonded to C, and to 2 Mo of the surface", "r²SCAN": 531.31, "RPBE": 531.35, "PBEsol": 531.54}, {"member": "Mo(110), with half a layer of O in threefold hollows (2×1)", "note": "1s of O in HCOOH, bonded to C, and to 2 Mo of the surface", "r²SCAN": 532.91, "RPBE": 532.77, "PBEsol": 532.93}, {"member": "bare W(110)", "note": "1s of O in HCOOH, bonded to C, and to 2 W of the surface; its sort is unchecked against measurements", "r²SCAN": 531.59, "RPBE": 531.65, "PBEsol": 531.83}, {"member": "bare TiN(100)", "note": "1s of O in HCOOH, bonded to C, and to Ti of the surface; its sort is unchecked against measurements", "r²SCAN": 531.36, "RPBE": 531.26, "PBEsol": 531.36}], "agreement": {"margin": 0.1, "all methods": {"on_each_member's_sign": {"agree": 8, "disagree": 0}, "on_each_pair's_order": {"agree": 23, "disagree": 0, "too_close_to_tell": 5}}, "RPBE against r²SCAN": {"on_each_member's_sign": {"agree": 8, "disagree": 0}, "on_each_pair's_order": {"agree": 23, "disagree": 0, "too_close_to_tell": 5}, "mean_difference": -0.0562, "mean_absolute_difference_as_percent_of_the_mean_size": 0.0, "mean_absolute_difference_in_changes_between_members_as_percent_of_their_mean_size": 14.6}, "PBEsol against r²SCAN": {"on_each_member's_sign": {"agree": 8, "disagree": 0}, "on_each_pair's_order": {"agree": 23, "disagree": 0, "too_close_to_tell": 5}, "mean_difference": 0.075, "mean_absolute_difference_as_percent_of_the_mean_size": 0.0, "mean_absolute_difference_in_changes_between_members_as_percent_of_their_mean_size": 20.7}}}, {"quantity": "shift from free HCOOH's O bonded to C, in eV", "methods_and_checks": ["Plane-wave PAW DFT in VASP 6.6.1, as the difference of total energies with and without a core hole, corrected on a surface for the hole's periodic images. Each functional takes the same structure, which r²SCAN+rVV10 in our DFT code relaxed, mostly from a learned potential's proposal. Each element's binding energies are tied to one measured line, so the functionals' agreement on their size shows little, and it's their changes between members that test them. The runs have a frozen core, and on our test molecules r²SCAN's 2p shifts of Al, Si, P and S were on average 6 to 7% larger than all-electron PySCF's, by up to 0.6 eV, and some metals' were off by as large a share or more. A small shift whose initial- and final-state parts nearly cancel can be off by a larger one. A member with unlike atoms of an element gives the sort that its note names. Unless the quantity names an element, that atom can be of another element from one member to the next, as the one that binds comes first. Outside metals each face has its own zero, its vacuum level, so a change of binding energy between faces includes that of their potentials, and spectra wouldn't show it as it stands. Members can differ in their site and coverage, and their own records have the known errors."], "members": [{"member": "bare Cu(111)", "note": "1s of O in HCOOH, bonded to C, and to Cu of the surface; counted from free HCOOH's O bonded to C", "r²SCAN": -1.75, "RPBE": -2.04, "PBEsol": -1.81}, {"member": "bare Co(0001)", "note": "1s of O in HCOOH, bonded to C, and to Co of the surface; counted from free HCOOH's O bonded to C", "r²SCAN": -1.82, "RPBE": -1.92, "PBEsol": -1.63}, {"member": "bare Ru(0001)", "note": "1s of O in HCOOH, bonded to C, and to Ru of the surface; counted from free HCOOH's O bonded to C", "r²SCAN": -1.46, "RPBE": -1.68, "PBEsol": -1.44}, {"member": "Ru(0001), with a quarter layer of O in hcp hollows (2×2)", "note": "1s of O in HCOOH, bonded to C, and to Ru of the surface; counted from free HCOOH's O bonded to C", "r²SCAN": -1.44, "RPBE": -1.65, "PBEsol": -1.43}, {"member": "bare Mo(110)", "note": "1s of O in HCOOH, bonded to C, and to 2 Mo of the surface; counted from free HCOOH's O bonded to C", "RPBE": -3.01, "PBEsol": -2.68}, {"member": "Mo(110), with half a layer of O in threefold hollows (2×1)", "note": "1s of O in HCOOH, bonded to C, and to 2 Mo of the surface; counted from free HCOOH's O bonded to C", "r²SCAN": -0.88, "RPBE": -1.13, "PBEsol": -0.88}, {"member": "bare W(110)", "note": "1s of O in HCOOH, bonded to C, and to 2 W of the surface; counted from free HCOOH's O bonded to C; its sort is unchecked against measurements", "RPBE": -2.47, "PBEsol": -2.21}, {"member": "bare TiN(100)", "note": "1s of O in HCOOH, bonded to C, and to Ti of the surface; counted from free HCOOH's O bonded to C; its sort is unchecked against measurements", "RPBE": -4.91, "PBEsol": -4.69}, {"member": "β-Si₃N₄(0001) with 6.0 NH₂ and 6.0 NH per nm²", "note": "1s of O in HCOOH (which has no bond to the surface), bonded to C; counted from free HCOOH's O bonded to C; its sort is unchecked against measurements", "r²SCAN": -2.59, "HSE06": -2.61, "PBEsol": -2.63}, {"member": "hydroxylated α-Al₂O₃(0001), with 15.3 bridging OH per nm²", "note": "1s of O in HCOOH (which has no bond to the surface), bonded to C; counted from free HCOOH's O bonded to C", "r²SCAN": -1.95, "HSE06": -1.98, "PBEsol": -1.98}, {"member": "hydroxylated monoclinic HfO₂(-111), with 2.3 terminal OH and 2.3 bridging OH per nm²", "note": "1s of O in HCOOH, bonded to C, and to Hf of the surface; counted from free HCOOH's O bonded to C; its sort is unchecked against measurements", "r²SCAN": -1.04, "HSE06": -1.02, "PBEsol": -1.15}, {"member": "amorphous SiO₂ with 4.1 OH per nm²", "note": "1s of O in HCOOH (which has no bond to the surface), bonded to C; counted from free HCOOH's O bonded to C; its sort is unchecked against measurements", "r²SCAN": -0.07, "HSE06": -0.09, "PBEsol": -0.13}, {"member": "α-cristobalite SiO₂(101) with 4.9 single silanols per nm²", "note": "1s of O in HCOOH (which has no bond to the surface), bonded to C; counted from free HCOOH's O bonded to C; its sort is unchecked against measurements", "r²SCAN": -0.15, "HSE06": -0.17}, {"member": "α-cristobalite SiO₂(101) with 2.4 OSiMe₃ and 2.4 OH per nm²", "note": "1s of O in HCOOH (which has no bond to the surface), bonded to C; counted from free HCOOH's O bonded to C; its sort is unchecked against measurements", "r²SCAN": -1.37, "HSE06": -1.4, "PBEsol": -1.44}]}, {"quantity": "C 1s binding energy from the Fermi level, in eV", "methods_and_checks": ["Plane-wave PAW DFT in VASP 6.6.1, as the difference of total energies with and without a core hole, corrected on a surface for the hole's periodic images. Each functional takes the same structure, which r²SCAN+rVV10 in our DFT code relaxed, mostly from a learned potential's proposal. Each element's binding energies are tied to one measured line, so the functionals' agreement on their size shows little, and it's their changes between members that test them. The runs have a frozen core, and on our test molecules r²SCAN's 2p shifts of Al, Si, P and S were on average 6 to 7% larger than all-electron PySCF's, by up to 0.6 eV, and some metals' were off by as large a share or more. A small shift whose initial- and final-state parts nearly cancel can be off by a larger one. A member with unlike atoms of an element gives the sort that its note names. Unless the quantity names an element, that atom can be of another element from one member to the next, as the one that binds comes first. Outside metals each face has its own zero, its vacuum level, so a change of binding energy between faces includes that of their potentials, and spectra wouldn't show it as it stands. Members can differ in their site and coverage, and their own records have the known errors."], "members": [{"member": "bare Cu(111)", "note": "1s of C in HCOOH, bonded to H and 2 O", "r²SCAN": 287.68, "RPBE": 287.45, "PBEsol": 287.53}, {"member": "bare Co(0001)", "note": "1s of C in HCOOH, bonded to H and 2 O", "r²SCAN": 287.28, "RPBE": 287.23, "PBEsol": 287.34}, {"member": "bare Ru(0001)", "note": "1s of C in HCOOH, bonded to H and 2 O", "r²SCAN": 287.43, "RPBE": 287.21, "PBEsol": 287.28}, {"member": "Ru(0001), with a quarter layer of O in hcp hollows (2×2)", "note": "1s of C in HCOOH, bonded to H and 2 O", "r²SCAN": 287.5, "RPBE": 287.28, "PBEsol": 287.34}, {"member": "bare Mo(110)", "note": "1s of C in HCOOH, bonded to H and 2 O, and to Mo of the surface", "r²SCAN": 286.17, "RPBE": 286.15, "PBEsol": 286.26}, {"member": "Mo(110), with half a layer of O in threefold hollows (2×1)", "note": "1s of C in HCOOH, bonded to H and 2 O", "r²SCAN": 287.45, "RPBE": 287.24, "PBEsol": 287.34}, {"member": "bare W(110)", "note": "1s of C in HCOOH, bonded to H and 2 O, and to W of the surface; its sort is unchecked against measurements", "r²SCAN": 286.36, "RPBE": 286.35, "PBEsol": 286.46}, {"member": "bare TiN(100)", "note": "1s of C in HCOOH, bonded to H and 2 O, and to N of the surface; its sort is unchecked against measurements", "r²SCAN": 288.69, "RPBE": 288.46, "PBEsol": 288.49}], "agreement": {"margin": 0.1, "all methods": {"on_each_member's_sign": {"agree": 8, "disagree": 0}, "on_each_pair's_order": {"agree": 22, "disagree": 0, "too_close_to_tell": 6}}, "RPBE against r²SCAN": {"on_each_member's_sign": {"agree": 8, "disagree": 0}, "on_each_pair's_order": {"agree": 22, "disagree": 0, "too_close_to_tell": 6}, "mean_difference": -0.149, "mean_absolute_difference_as_percent_of_the_mean_size": 0.1, "mean_absolute_difference_in_changes_between_members_as_percent_of_their_mean_size": 12.5}, "PBEsol against r²SCAN": {"on_each_member's_sign": {"agree": 8, "disagree": 0}, "on_each_pair's_order": {"agree": 22, "disagree": 0, "too_close_to_tell": 6}, "mean_difference": -0.065, "mean_absolute_difference_as_percent_of_the_mean_size": 0.0, "mean_absolute_difference_in_changes_between_members_as_percent_of_their_mean_size": 16.1}}}, {"quantity": "shift from free HCOOH's C bonded to H and 2 O, in eV", "methods_and_checks": ["Plane-wave PAW DFT in VASP 6.6.1, as the difference of total energies with and without a core hole, corrected on a surface for the hole's periodic images. Each functional takes the same structure, which r²SCAN+rVV10 in our DFT code relaxed, mostly from a learned potential's proposal. Each element's binding energies are tied to one measured line, so the functionals' agreement on their size shows little, and it's their changes between members that test them. The runs have a frozen core, and on our test molecules r²SCAN's 2p shifts of Al, Si, P and S were on average 6 to 7% larger than all-electron PySCF's, by up to 0.6 eV, and some metals' were off by as large a share or more. A small shift whose initial- and final-state parts nearly cancel can be off by a larger one. A member with unlike atoms of an element gives the sort that its note names. Unless the quantity names an element, that atom can be of another element from one member to the next, as the one that binds comes first. Outside metals each face has its own zero, its vacuum level, so a change of binding energy between faces includes that of their potentials, and spectra wouldn't show it as it stands. Members can differ in their site and coverage, and their own records have the known errors."], "members": [{"member": "bare Cu(111)", "note": "1s of C in HCOOH, bonded to H and 2 O; counted from free HCOOH's C bonded to H and 2 O", "r²SCAN": -3.2, "RPBE": -3.38, "PBEsol": -3.14}, {"member": "bare Co(0001)", "note": "1s of C in HCOOH, bonded to H and 2 O; counted from free HCOOH's C bonded to H and 2 O", "r²SCAN": -3.43, "RPBE": -3.42, "PBEsol": -3.14}, {"member": "bare Ru(0001)", "note": "1s of C in HCOOH, bonded to H and 2 O; counted from free HCOOH's C bonded to H and 2 O", "r²SCAN": -3.25, "RPBE": -3.35, "PBEsol": -3.13}, {"member": "Ru(0001), with a quarter layer of O in hcp hollows (2×2)", "note": "1s of C in HCOOH, bonded to H and 2 O; counted from free HCOOH's C bonded to H and 2 O", "r²SCAN": -3.02, "RPBE": -3.14}, {"member": "bare Mo(110)", "note": "1s of C in HCOOH, bonded to H and 2 O, and to Mo of the surface; counted from free HCOOH's C bonded to H and 2 O", "r²SCAN": -4.93, "RPBE": -4.84, "PBEsol": -4.58}, {"member": "Mo(110), with half a layer of O in threefold hollows (2×1)", "note": "1s of C in HCOOH, bonded to H and 2 O; counted from free HCOOH's C bonded to H and 2 O", "r²SCAN": -3.18, "RPBE": -3.3, "PBEsol": -3.1}, {"member": "bare W(110)", "note": "1s of C in HCOOH, bonded to H and 2 O, and to W of the surface; counted from free HCOOH's C bonded to H and 2 O; its sort is unchecked against measurements", "r²SCAN": -4.46, "RPBE": -4.41, "PBEsol": -4.21}, {"member": "bare TiN(100)", "note": "1s of C in HCOOH, bonded to H and 2 O, and to N of the surface; counted from free HCOOH's C bonded to H and 2 O; its sort is unchecked against measurements", "r²SCAN": -4.33, "RPBE": -4.35, "PBEsol": -4.19}, {"member": "hydroxylated α-Al₂O₃(0001), with 15.3 bridging OH per nm²", "note": "1s of C in HCOOH (which has no bond to the surface), bonded to H and 2 O; counted from free HCOOH's C bonded to H and 2 O; its own record has a doubt. Its energy was slow to settle, probably as electrons drifted into a level that the hole pulls down, so every functional's value may include some or all of that transfer. Its values, but for PBEsol's, are from a second start, which stops sooner, with less transfer of electrons, and where a transfer is real the first may be the better.", "HSE06": -2.08, "PBEsol": -2.15}, {"member": "hydroxylated monoclinic HfO₂(-111), with 2.3 terminal OH and 2.3 bridging OH per nm²", "note": "1s of C in HCOOH, bonded to H and 2 O; counted from free HCOOH's C bonded to H and 2 O; its own record has a doubt; its sort is unchecked against measurements. Its energy was slow to settle, probably as electrons drifted into a level that the hole pulls down, so every functional's value may include some or all of that transfer.", "r²SCAN": -1.29, "HSE06": -1.08, "PBEsol": -1.43}, {"member": "amorphous SiO₂ with 4.1 OH per nm²", "note": "1s of C in HCOOH (which has no bond to the surface), bonded to H and 2 O; counted from free HCOOH's C bonded to H and 2 O; its own record has a doubt; its sort is unchecked against measurements. Its energy was slow to settle, probably as electrons drifted into a level that the hole pulls down, so every functional's value may include some or all of that transfer.", "r²SCAN": -0.18, "HSE06": -0.12, "PBEsol": -0.25}, {"member": "α-cristobalite SiO₂(101) with 4.9 single silanols per nm²", "note": "1s of C in HCOOH (which has no bond to the surface), bonded to H and 2 O; counted from free HCOOH's C bonded to H and 2 O; its own record has a doubt; its sort is unchecked against measurements. Its energy was slow to settle, probably as electrons drifted into a level that the hole pulls down, so every functional's value may include some or all of that transfer.", "HSE06": -0.14, "PBEsol": -0.26}, {"member": "α-cristobalite SiO₂(101) with 2.4 OSiMe₃ and 2.4 OH per nm²", "note": "1s of C in HCOOH (which has no bond to the surface), bonded to H and 2 O; counted from free HCOOH's C bonded to H and 2 O; its own record has a doubt; its sort is unchecked against measurements. Its energy was slow to settle, probably as electrons drifted into a level that the hole pulls down, so every functional's value may include some or all of that transfer.", "r²SCAN": -1.35, "HSE06": -1.3, "PBEsol": -1.42}]}, {"quantity": "shift from free HCOOH's O bonded to H and C, in eV", "methods_and_checks": ["Plane-wave PAW DFT in VASP 6.6.1, as the difference of total energies with and without a core hole, corrected on a surface for the hole's periodic images. Each functional takes the same structure, which r²SCAN+rVV10 in our DFT code relaxed, mostly from a learned potential's proposal. Each element's binding energies are tied to one measured line, so the functionals' agreement on their size shows little, and it's their changes between members that test them. The runs have a frozen core, and on our test molecules r²SCAN's 2p shifts of Al, Si, P and S were on average 6 to 7% larger than all-electron PySCF's, by up to 0.6 eV, and some metals' were off by as large a share or more. A small shift whose initial- and final-state parts nearly cancel can be off by a larger one. A member with unlike atoms of an element gives the sort that its note names. Unless the quantity names an element, that atom can be of another element from one member to the next, as the one that binds comes first. Outside metals each face has its own zero, its vacuum level, so a change of binding energy between faces includes that of their potentials, and spectra wouldn't show it as it stands. Members can differ in their site and coverage, and their own records have the known errors."], "members": [{"member": "bare Cu(111)", "note": "1s of O in HCOOH, bonded to H and C; counted from free HCOOH's O bonded to H and C", "r²SCAN": -2.29, "RPBE": -2.51, "PBEsol": -2.33}, {"member": "bare Co(0001)", "note": "1s of O in HCOOH, bonded to H and C; counted from free HCOOH's O bonded to H and C", "r²SCAN": -2.41, "RPBE": -2.57}, {"member": "bare Ru(0001)", "note": "1s of O in HCOOH, bonded to H and C; counted from free HCOOH's O bonded to H and C", "r²SCAN": -2.45, "RPBE": -2.62, "PBEsol": -2.45}, {"member": "Ru(0001), with a quarter layer of O in hcp hollows (2×2)", "note": "1s of O in HCOOH, bonded to H and C; counted from free HCOOH's O bonded to H and C", "r²SCAN": -2.26, "RPBE": -2.42, "PBEsol": -2.28}, {"member": "bare Mo(110)", "note": "1s of O in HCOOH, bonded to H and C, and to Mo of the surface; counted from free HCOOH's O bonded to H and C", "RPBE": -3.05, "PBEsol": -2.78}, {"member": "Mo(110), with half a layer of O in threefold hollows (2×1)", "note": "1s of O in HCOOH, bonded to H and C; counted from free HCOOH's O bonded to H and C", "RPBE": -2.55, "PBEsol": -2.39}, {"member": "bare W(110)", "note": "1s of O in HCOOH, bonded to H and C, and to W of the surface; counted from free HCOOH's O bonded to H and C; its sort is unchecked against measurements", "r²SCAN": -2.47, "RPBE": -2.6, "PBEsol": -2.39}, {"member": "bare TiN(100)", "note": "1s of O in HCOOH, bonded to H and C, and to Ti of the surface; counted from free HCOOH's O bonded to H and C; its sort is unchecked against measurements", "r²SCAN": -4.7, "RPBE": -4.83, "PBEsol": -4.62}, {"member": "β-Si₃N₄(0001) with 6.0 NH₂ and 6.0 NH per nm²", "note": "1s of O in HCOOH (which has no bond to the surface), bonded to H and C; counted from free HCOOH's O bonded to H and C; its sort is unchecked against measurements", "r²SCAN": -3.67, "HSE06": -3.69, "PBEsol": -3.68}, {"member": "hydroxylated α-Al₂O₃(0001), with 15.3 bridging OH per nm²", "note": "1s of O in HCOOH (which has no bond to the surface), bonded to H and C; counted from free HCOOH's O bonded to H and C", "r²SCAN": -2.96, "HSE06": -2.99, "PBEsol": -2.99}, {"member": "hydroxylated monoclinic HfO₂(-111), with 2.3 terminal OH and 2.3 bridging OH per nm²", "note": "1s of O in HCOOH, bonded to H and C; counted from free HCOOH's O bonded to H and C; its sort is unchecked against measurements", "r²SCAN": -1.75, "HSE06": -1.71, "PBEsol": -1.86}, {"member": "amorphous SiO₂ with 4.1 OH per nm²", "note": "1s of O in HCOOH (which has no bond to the surface), bonded to H and C; counted from free HCOOH's O bonded to H and C; its sort is unchecked against measurements", "r²SCAN": -0.69, "HSE06": -0.68, "PBEsol": -0.76}, {"member": "α-cristobalite SiO₂(101) with 4.9 single silanols per nm²", "note": "1s of O in HCOOH (which has no bond to the surface), bonded to H and C; counted from free HCOOH's O bonded to H and C; its sort is unchecked against measurements", "r²SCAN": -0.81, "HSE06": -0.81, "PBEsol": -0.87}, {"member": "α-cristobalite SiO₂(101) with 2.4 OSiMe₃ and 2.4 OH per nm²", "note": "1s of O in HCOOH (which has no bond to the surface), bonded to H and C; counted from free HCOOH's O bonded to H and C; its sort is unchecked against measurements", "r²SCAN": -1.87, "HSE06": -1.88, "PBEsol": -1.94}]}, {"quantity": "shift from the substrate's own line, of a surface atom that the species has changed, in eV", "methods_and_checks": ["Plane-wave PAW DFT in VASP 6.6.1, as the difference of total energies with and without a core hole, corrected on a surface for the hole's periodic images. Each functional takes the same structure, which r²SCAN+rVV10 in our DFT code relaxed, mostly from a learned potential's proposal. Each element's binding energies are tied to one measured line, so the functionals' agreement on their size shows little, and it's their changes between members that test them. The runs have a frozen core, and on our test molecules r²SCAN's 2p shifts of Al, Si, P and S were on average 6 to 7% larger than all-electron PySCF's, by up to 0.6 eV, and some metals' were off by as large a share or more. A small shift whose initial- and final-state parts nearly cancel can be off by a larger one. A member with unlike atoms of an element gives the sort that its note names. Unless the quantity names an element, that atom can be of another element from one member to the next, as the one that binds comes first. Outside metals each face has its own zero, its vacuum level, so a change of binding energy between faces includes that of their potentials, and spectra wouldn't show it as it stands. Members can differ in their site and coverage, and their own records have the known errors."], "members": [{"member": "bare Cu(111)", "note": "2p3/2 of surface Cu bonded to 9 Cu, and to O of the species", "r²SCAN": -0.35, "RPBE": -0.35, "PBEsol": -0.35}, {"member": "bare Co(0001)", "note": "2p3/2 of surface Co bonded to 9 Co, and to O of the species; its own record has a doubt", "r²SCAN": -0.13, "RPBE": -0.14, "PBEsol": -0.13}, {"member": "bare Ru(0001)", "note": "3d5/2 of surface Ru bonded to 9 Ru, and to O of the species", "r²SCAN": -0.14, "RPBE": -0.15, "PBEsol": -0.11}, {"member": "Ru(0001), with a quarter layer of O in hcp hollows (2×2)", "note": "3d5/2 of surface Ru bonded to 9 Ru, and to O of the species", "r²SCAN": -0.26, "RPBE": -0.25, "PBEsol": -0.21}, {"member": "bare Mo(110)", "note": "3d5/2 of surface Mo bonded to 10 Mo, and to O of the species", "r²SCAN": -0.04, "RPBE": -0.07, "PBEsol": -0.06}, {"member": "Mo(110), with half a layer of O in threefold hollows (2×1)", "note": "3d5/2 of surface Mo bonded to O and 10 Mo, and to O of the species", "r²SCAN": 0.28, "RPBE": 0.23, "PBEsol": 0.24}, {"member": "bare W(110)", "note": "4f7/2 of surface W bonded to 10 W, and to O of the species; its sort is unchecked against measurements", "r²SCAN": -0.01, "RPBE": -0.02, "PBEsol": -0.01}, {"member": "bare TiN(100)", "note": "2p3/2 of surface Ti bonded to 5 N, and to O of the species; its sort is unchecked against measurements", "r²SCAN": 0.13, "RPBE": 0.09, "PBEsol": 0.09}, {"member": "hydroxylated monoclinic HfO₂(-111), with 2.3 terminal OH and 2.3 bridging OH per nm²", "note": "4f7/2 of surface Hf bonded to 6 O, and to O of the species; its sort is unchecked against measurements", "r²SCAN": 0.23, "HSE06": 0.25, "PBEsol": 0.22}], "agreement": {"margin": 0.1, "all methods": {"on_each_member's_sign": {"agree": 6, "disagree": 0, "too_close_to_tell": 3}, "on_each_pair's_order": {"agree": 25, "disagree": 0, "too_close_to_tell": 11}}, "PBEsol against r²SCAN": {"on_each_member's_sign": {"agree": 6, "disagree": 0, "too_close_to_tell": 3}, "on_each_pair's_order": {"agree": 25, "disagree": 0, "too_close_to_tell": 11}, "mean_difference": -0.00333, "mean_absolute_difference_as_percent_of_the_mean_size": 12.1, "mean_absolute_difference_in_changes_between_members_as_percent_of_their_mean_size": 13.3}, "RPBE against r²SCAN": {"on_each_member's_sign": {"agree": 5, "disagree": 0, "too_close_to_tell": 3}, "on_each_pair's_order": {"agree": 22, "disagree": 0, "too_close_to_tell": 6}, "mean_difference": -0.0175, "mean_absolute_difference_as_percent_of_the_mean_size": 11.9, "mean_absolute_difference_in_changes_between_members_as_percent_of_their_mean_size": 9.9}}}, {"quantity": "O 1s binding energy from the clean face's vacuum level, in eV", "methods_and_checks": ["Plane-wave PAW DFT in VASP 6.6.1, as the difference of total energies with and without a core hole, corrected on a surface for the hole's periodic images. Each functional takes the same structure, which r²SCAN+rVV10 in our DFT code relaxed, mostly from a learned potential's proposal. Each element's binding energies are tied to one measured line, so the functionals' agreement on their size shows little, and it's their changes between members that test them. The runs have a frozen core, and on our test molecules r²SCAN's 2p shifts of Al, Si, P and S were on average 6 to 7% larger than all-electron PySCF's, by up to 0.6 eV, and some metals' were off by as large a share or more. A small shift whose initial- and final-state parts nearly cancel can be off by a larger one. A member with unlike atoms of an element gives the sort that its note names. Unless the quantity names an element, that atom can be of another element from one member to the next, as the one that binds comes first. Outside metals each face has its own zero, its vacuum level, so a change of binding energy between faces includes that of their potentials, and spectra wouldn't show it as it stands. Members can differ in their site and coverage, and their own records have the known errors."], "members": [{"member": "β-Si₃N₄(0001) with 6.0 NH₂ and 6.0 NH per nm²", "note": "1s of O in HCOOH (which has no bond to the surface), bonded to H and C; its sort is unchecked against measurements", "r²SCAN": 537.09, "HSE06": 537.06, "PBEsol": 537.08}, {"member": "hydroxylated α-Al₂O₃(0001), with 15.3 bridging OH per nm²", "note": "1s of O in HCOOH (which has no bond to the surface), bonded to H and C", "r²SCAN": 537.79, "HSE06": 537.76, "PBEsol": 537.78}, {"member": "hydroxylated monoclinic HfO₂(-111), with 2.3 terminal OH and 2.3 bridging OH per nm²", "note": "1s of O in HCOOH, bonded to C, and to Hf of the surface; its sort is unchecked against measurements", "r²SCAN": 537.84, "HSE06": 537.85, "PBEsol": 537.81}, {"member": "amorphous SiO₂ with 4.1 OH per nm²", "note": "1s of O in HCOOH (which has no bond to the surface), bonded to H and C; its sort is unchecked against measurements", "r²SCAN": 540.07, "HSE06": 540.07, "PBEsol": 540.01}, {"member": "α-cristobalite SiO₂(101) with 4.9 single silanols per nm²", "note": "1s of O in HCOOH (which has no bond to the surface), bonded to C; its sort is unchecked against measurements", "r²SCAN": 538.73, "HSE06": 538.71, "PBEsol": 538.78}, {"member": "α-cristobalite SiO₂(101) with 2.4 OSiMe₃ and 2.4 OH per nm²", "note": "1s of O in HCOOH (which has no bond to the surface), bonded to C; its sort is unchecked against measurements", "r²SCAN": 537.51, "HSE06": 537.47, "PBEsol": 537.52}]}, {"quantity": "C 1s binding energy from the clean face's vacuum level, in eV", "methods_and_checks": ["Plane-wave PAW DFT in VASP 6.6.1, as the difference of total energies with and without a core hole, corrected on a surface for the hole's periodic images. Each functional takes the same structure, which r²SCAN+rVV10 in our DFT code relaxed, mostly from a learned potential's proposal. Each element's binding energies are tied to one measured line, so the functionals' agreement on their size shows little, and it's their changes between members that test them. The runs have a frozen core, and on our test molecules r²SCAN's 2p shifts of Al, Si, P and S were on average 6 to 7% larger than all-electron PySCF's, by up to 0.6 eV, and some metals' were off by as large a share or more. A small shift whose initial- and final-state parts nearly cancel can be off by a larger one. A member with unlike atoms of an element gives the sort that its note names. Unless the quantity names an element, that atom can be of another element from one member to the next, as the one that binds comes first. Outside metals each face has its own zero, its vacuum level, so a change of binding energy between faces includes that of their potentials, and spectra wouldn't show it as it stands. Members can differ in their site and coverage, and their own records have the known errors."], "members": [{"member": "hydroxylated α-Al₂O₃(0001), with 15.3 bridging OH per nm²", "note": "1s of C in HCOOH (which has no bond to the surface), bonded to H and 2 O; its own record has a doubt. Its energy was slow to settle, probably as electrons drifted into a level that the hole pulls down, so every functional's value may include some or all of that transfer. Its values, but for PBEsol's, are from a second start, which stops sooner, with less transfer of electrons, and where a transfer is real the first may be the better.", "HSE06": 293.84, "PBEsol": 293.44}, {"member": "hydroxylated monoclinic HfO₂(-111), with 2.3 terminal OH and 2.3 bridging OH per nm²", "note": "1s of C in HCOOH, bonded to H and 2 O; its own record has a doubt; its sort is unchecked against measurements. Its energy was slow to settle, probably as electrons drifted into a level that the hole pulls down, so every functional's value may include some or all of that transfer.", "r²SCAN": 294.43, "HSE06": 294.84, "PBEsol": 294.16}, {"member": "amorphous SiO₂ with 4.1 OH per nm²", "note": "1s of C in HCOOH (which has no bond to the surface), bonded to H and 2 O; its own record has a doubt; its sort is unchecked against measurements. Its energy was slow to settle, probably as electrons drifted into a level that the hole pulls down, so every functional's value may include some or all of that transfer.", "r²SCAN": 295.55, "HSE06": 295.8, "PBEsol": 295.33}, {"member": "α-cristobalite SiO₂(101) with 4.9 single silanols per nm²", "note": "1s of C in HCOOH (which has no bond to the surface), bonded to H and 2 O; its own record has a doubt; its sort is unchecked against measurements. Its energy was slow to settle, probably as electrons drifted into a level that the hole pulls down, so every functional's value may include some or all of that transfer.", "HSE06": 295.77, "PBEsol": 295.33}, {"member": "α-cristobalite SiO₂(101) with 2.4 OSiMe₃ and 2.4 OH per nm²", "note": "1s of C in HCOOH (which has no bond to the surface), bonded to H and 2 O; its own record has a doubt; its sort is unchecked against measurements. Its energy was slow to settle, probably as electrons drifted into a level that the hole pulls down, so every functional's value may include some or all of that transfer.", "r²SCAN": 294.37, "HSE06": 294.62, "PBEsol": 294.17}]}]}